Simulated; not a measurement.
{"series": "Guests making the same hops into vacancies of amorphous TiSi: hop 2, between sites of Ti", "what_changes": "the guest", "about": "These values are gathered from the members' own records, and the series may have further members that aren't given here. A pair of members is compared in the methods that have both. The methods disagree on it if two put it in opposite orders, each by more than any stated margin, and it's otherwise too close to tell if one is within that margin. Signs are counted likewise. A percentage is null where the mean size is within the margin. Agreement between methods doesn't show that they're right.", "quantities": [{"quantity": "the energy of putting the guest on that site, against both elements, in eV", "methods_and_checks": ["Plane-wave PAW DFT, on paths that a learned potential proposed, in cells of 100 to 120 atoms that learned potentials quenched. The other methods are single points on them, and PBEsol's and RPBE's are scaled to their own volumes. This sort of host hasn't been checked. In metallic glasses, changes between guests in the main method's mean activation over the host's own atom missed those in measured activation energies of diffusion by 105% of their size. Sites differ, and one guest's barriers in one host scatter by a median 60% of their mean."], "members": [{"member": "Li", "r²SCAN": 1.25, "PBEsol": 1.29, "RPBE": 1.15}, {"member": "Be", "r²SCAN": 2.21, "PBEsol": 2.01, "RPBE": 1.99}, {"member": "B", "note": "With no vacancy beside it, the guest slid 1.4 Å off the site.", "r²SCAN": 2.88, "PBEsol": 2.76, "RPBE": 2.68}, {"member": "Na", "r²SCAN": 2.69, "PBEsol": 2.86, "RPBE": 2.7}, {"member": "Mg", "r²SCAN": 1.7, "PBEsol": 1.72, "RPBE": 1.57}, {"member": "Al", "r²SCAN": 1.76, "PBEsol": 1.62, "RPBE": 1.56}, {"member": "Si", "r²SCAN": 2.42, "PBEsol": 1.93, "RPBE": 2.08}, {"member": "P", "r²SCAN": 2.24, "PBEsol": 1.76, "RPBE": 1.96}, {"member": "Cr"}, {"member": "Mn"}, {"member": "Co"}, {"member": "Ni"}, {"member": "Cu", "r²SCAN": 1.73, "PBEsol": 1.58, "RPBE": 1.53}, {"member": "Zn", "r²SCAN": 2.02, "PBEsol": 1.87, "RPBE": 1.83}, {"member": "Ga", "r²SCAN": 2.22, "PBEsol": 1.95, "RPBE": 2.0}, {"member": "Ge", "r²SCAN": 2.74, "PBEsol": 2.25, "RPBE": 2.36}, {"member": "Y", "r²SCAN": 1.07, "PBEsol": 1.0, "RPBE": 0.92}, {"member": "Zr", "r²SCAN": 0.17, "PBEsol": 0.16, "RPBE": 0.1}, {"member": "Nb", "r²SCAN": 0.4, "PBEsol": 0.41, "RPBE": 0.35}, {"member": "Mo", "r²SCAN": 0.79, "PBEsol": 0.74, "RPBE": 0.7}, {"member": "Ru", "r²SCAN": 0.39, "PBEsol": 0.42, "RPBE": 0.35}, {"member": "Rh", "r²SCAN": 0.09, "PBEsol": 0.06, "RPBE": 0.03}, {"member": "Pd", "r²SCAN": 0.68, "PBEsol": 0.48, "RPBE": 0.51}, {"member": "Ag", "r²SCAN": 2.37, "PBEsol": 2.09, "RPBE": 2.12}, {"member": "In", "r²SCAN": 2.95, "PBEsol": 2.79, "RPBE": 2.83}, {"member": "Sn", "r²SCAN": 3.05, "PBEsol": 2.82, "RPBE": 2.8}, {"member": "Sb", "r²SCAN": 3.59, "PBEsol": 3.12, "RPBE": 3.19}, {"member": "La", "r²SCAN": 1.86, "PBEsol": 1.91, "RPBE": 1.58}, {"member": "Hf", "r²SCAN": 0.26, "PBEsol": 0.27, "RPBE": 0.25}, {"member": "Ta", "r²SCAN": 0.62, "PBEsol": 0.62, "RPBE": 0.58}, {"member": "W", "r²SCAN": 1.29, "PBEsol": 1.2, "RPBE": 1.19}, {"member": "Re", "r²SCAN": 1.04, "PBEsol": 1.05, "RPBE": 1.01}, {"member": "Ir", "r²SCAN": 0.33, "PBEsol": 0.32, "RPBE": 0.27}, {"member": "Pt", "r²SCAN": 0.35, "PBEsol": 0.23, "RPBE": 0.23}, {"member": "Au", "r²SCAN": 1.87, "PBEsol": 1.57, "RPBE": 1.62}, {"member": "Bi", "r²SCAN": 4.37, "PBEsol": 3.97, "RPBE": 3.96}]}, {"quantity": "the guest's binding to the vacancy, positive where they attract, in eV", "methods_and_checks": ["Plane-wave PAW DFT, on paths that a learned potential proposed, in cells of 100 to 120 atoms that learned potentials quenched. The other methods are single points on them, and PBEsol's and RPBE's are scaled to their own volumes. This sort of host hasn't been checked. In metallic glasses, changes between guests in the main method's mean activation over the host's own atom missed those in measured activation energies of diffusion by 105% of their size. Sites differ, and one guest's barriers in one host scatter by a median 60% of their mean."], "members": [{"member": "Li", "note": "The guest's places with and without the vacancy are 1.1 Å apart, so the difference between two sites might count as binding."}, {"member": "Be", "note": "The guest's places with and without the vacancy are 1.0 Å apart, so the difference between two sites might count as binding."}, {"member": "B", "note": "Beside the vacancy the guest led to an arrangement that is lower for the host's own atom too, and that gain would count as binding."}, {"member": "Na", "note": "Beside the vacancy the guest led to an arrangement that is lower for the host's own atom too, and that gain would count as binding."}, {"member": "Mg", "note": "The guest's places with and without the vacancy are 1.2 Å apart, so the difference between two sites might count as binding."}, {"member": "Al", "note": "The guest's places with and without the vacancy are 1.2 Å apart, so the difference between two sites might count as binding."}, {"member": "Si", "note": "The guest's places with and without the vacancy are 2.5 Å apart, so the difference between two sites would count as binding."}, {"member": "P", "note": "Beside the vacancy the guest led to an arrangement that is lower for the host's own atom too, and that gain would count as binding."}, {"member": "Cr"}, {"member": "Mn"}, {"member": "Co"}, {"member": "Ni"}, {"member": "Cu", "note": "Its record lists a doubt.", "r²SCAN": 0.47, "PBEsol": 0.48, "RPBE": 0.41}, {"member": "Zn", "note": "The guest's places with and without the vacancy are 1.0 Å apart, so the difference between two sites might count as binding."}, {"member": "Ga", "note": "The guest's places with and without the vacancy are 1.2 Å apart, so the difference between two sites might count as binding."}, {"member": "Ge", "note": "The guest's places with and without the vacancy are 1.7 Å apart, so the difference between two sites might count as binding."}, {"member": "Y", "note": "Beside the vacancy the guest led to an arrangement that is lower for the host's own atom too, and that gain would count as binding."}, {"member": "Zr", "note": "Beside the vacancy the guest led to an arrangement that is lower for the host's own atom too, and that gain would count as binding."}, {"member": "Nb", "r²SCAN": 0.0, "PBEsol": -0.01, "RPBE": -0.01}, {"member": "Mo", "r²SCAN": 0.02, "PBEsol": 0.01, "RPBE": 0.01}, {"member": "Ru", "note": "The guest's places with and without the vacancy are 1.3 Å apart, so the difference between two sites might count as binding."}, {"member": "Rh", "note": "The guest's places with and without the vacancy are 1.1 Å apart, so the difference between two sites might count as binding."}, {"member": "Pd", "note": "Its record lists a doubt.", "r²SCAN": 0.51, "PBEsol": 0.61, "RPBE": 0.47}, {"member": "Ag", "note": "Its record lists a doubt.", "r²SCAN": 0.54, "PBEsol": 0.56, "RPBE": 0.48}, {"member": "In", "note": "Its record lists a doubt.", "r²SCAN": 0.97, "PBEsol": 1.04, "RPBE": 0.96}, {"member": "Sn", "note": "Its record lists a doubt.", "r²SCAN": 0.67, "PBEsol": 0.67, "RPBE": 0.61}, {"member": "Sb", "note": "The guest's places with and without the vacancy are 1.6 Å apart, so the difference between two sites might count as binding."}, {"member": "La", "note": "Beside the vacancy the guest led to an arrangement that is lower for the host's own atom too, and that gain would count as binding."}, {"member": "Hf", "note": "Beside the vacancy the guest led to an arrangement that is lower for the host's own atom too, and that gain would count as binding."}, {"member": "Ta", "r²SCAN": -0.01, "PBEsol": -0.02, "RPBE": -0.02}, {"member": "W", "note": "The guest's places with and without the vacancy are 1.6 Å apart, so the difference between two sites might count as binding."}, {"member": "Re", "note": "The guest's places with and without the vacancy are 1.5 Å apart, so the difference between two sites might count as binding."}, {"member": "Ir", "note": "The guest's places with and without the vacancy are 1.0 Å apart, so the difference between two sites might count as binding."}, {"member": "Pt", "note": "Its record lists a doubt.", "r²SCAN": 0.57, "PBEsol": 0.63, "RPBE": 0.52}, {"member": "Au", "note": "Its record lists a doubt.", "r²SCAN": 0.59, "PBEsol": 0.56, "RPBE": 0.51}, {"member": "Bi", "note": "Its record lists a doubt.", "r²SCAN": 0.79, "PBEsol": 0.87, "RPBE": 0.8}]}, {"quantity": "the hop's barrier, in eV", "methods_and_checks": ["Plane-wave PAW DFT, on paths that a learned potential proposed, in cells of 100 to 120 atoms that learned potentials quenched. The other methods are single points on them, and PBEsol's and RPBE's are scaled to their own volumes. This sort of host hasn't been checked. In metallic glasses, changes between guests in the main method's mean activation over the host's own atom missed those in measured activation energies of diffusion by 105% of their size. Sites differ, and one guest's barriers in one host scatter by a median 60% of their mean."], "members": [{"member": "Li", "note": "Its record lists a doubt.", "r²SCAN": 0.47, "PBEsol": 0.53, "RPBE": 0.48}, {"member": "Be", "note": "Its record lists a doubt.", "r²SCAN": 0.16, "PBEsol": 0.21, "RPBE": 0.13}, {"member": "B", "note": "Its record lists a doubt.", "r²SCAN": 0.73, "PBEsol": 0.52, "RPBE": 0.66}, {"member": "Na", "r²SCAN": 0.49, "PBEsol": 0.59, "RPBE": 0.51}, {"member": "Mg", "note": "Its record lists a doubt.", "r²SCAN": 0.56, "PBEsol": 0.63, "RPBE": 0.56}, {"member": "Al", "note": "Its record lists a doubt.", "r²SCAN": 0.24, "PBEsol": 0.31, "RPBE": 0.21}, {"member": "Si", "note": "From both sites the guest relaxed to within 1 Å of one place, so it makes no hop between them."}, {"member": "P", "note": "Its record lists a doubt.", "r²SCAN": 0.16, "PBEsol": 0.16, "RPBE": 0.16}, {"member": "Ti", "r²SCAN": 0.69, "PBEsol": 0.48, "RPBE": 0.59}, {"member": "Cr"}, {"member": "Mn"}, {"member": "Co"}, {"member": "Ni"}, {"member": "Cu", "note": "Its record lists a doubt.", "r²SCAN": 0.24, "PBEsol": 0.34, "RPBE": 0.23}, {"member": "Zn", "note": "Its record lists a doubt.", "r²SCAN": 0.23, "PBEsol": 0.37, "RPBE": 0.25}, {"member": "Ga", "note": "From both sites the guest relaxed to within 1 Å of one place, so it makes no hop between them."}, {"member": "Ge", "note": "From both sites the guest relaxed to within 1 Å of one place, so it makes no hop between them."}, {"member": "Y", "r²SCAN": 1.03, "PBEsol": 0.98, "RPBE": 0.94}, {"member": "Zr", "r²SCAN": 0.96, "PBEsol": 0.89, "RPBE": 0.88}, {"member": "Nb", "r²SCAN": 0.75, "PBEsol": 0.53, "RPBE": 0.65}, {"member": "Mo", "r²SCAN": 0.99, "PBEsol": 0.74, "RPBE": 0.86}, {"member": "Ru", "note": "Its record lists a doubt.", "r²SCAN": 0.86, "PBEsol": 0.91, "RPBE": 0.8}, {"member": "Rh", "note": "Its record lists a doubt.", "r²SCAN": 0.69, "PBEsol": 0.79, "RPBE": 0.65}, {"member": "Pd", "note": "Its record lists a doubt.", "r²SCAN": 0.48, "PBEsol": 0.62, "RPBE": 0.45}, {"member": "Ag", "note": "Its record lists a doubt.", "r²SCAN": 0.26, "PBEsol": 0.44, "RPBE": 0.28}, {"member": "In", "note": "From both sites the guest relaxed to within 1 Å of one place, so it makes no hop between them."}, {"member": "Sn", "note": "From both sites the guest relaxed to within 1 Å of one place, so it makes no hop between them."}, {"member": "Sb", "note": "From both sites the guest relaxed to within 1 Å of one place, so it makes no hop between them."}, {"member": "La", "note": "Its record lists a doubt.", "r²SCAN": 0.96, "PBEsol": 1.13, "RPBE": 0.92}, {"member": "Hf", "r²SCAN": 0.94, "PBEsol": 0.85, "RPBE": 0.87}, {"member": "Ta", "r²SCAN": 0.82, "PBEsol": 0.58, "RPBE": 0.7}, {"member": "W", "note": "Its record lists a doubt.", "r²SCAN": 1.09, "PBEsol": 0.9, "RPBE": 0.96}, {"member": "Re", "note": "Its record lists a doubt.", "r²SCAN": 1.27, "PBEsol": 1.26, "RPBE": 1.18}, {"member": "Ir", "note": "Its record lists a doubt.", "r²SCAN": 0.88, "PBEsol": 0.95, "RPBE": 0.81}, {"member": "Pt", "note": "Its record lists a doubt.", "r²SCAN": 0.58, "PBEsol": 0.73, "RPBE": 0.54}, {"member": "Au", "note": "Its record lists a doubt.", "r²SCAN": 0.28, "PBEsol": 0.49, "RPBE": 0.29}, {"member": "Bi", "note": "From both sites the guest relaxed to within 1 Å of one place, so it makes no hop between them."}]}, {"quantity": "the energy of forming the vacancy beside the guest and making the hop, over that for the host's own atom, in eV", "methods_and_checks": ["Plane-wave PAW DFT, on paths that a learned potential proposed, in cells of 100 to 120 atoms that learned potentials quenched. The other methods are single points on them, and PBEsol's and RPBE's are scaled to their own volumes. This sort of host hasn't been checked. In metallic glasses, changes between guests in the main method's mean activation over the host's own atom missed those in measured activation energies of diffusion by 105% of their size. Sites differ, and one guest's barriers in one host scatter by a median 60% of their mean."], "members": [{"member": "Li", "note": "The guest's places with and without the vacancy are 1.1 Å apart, so the difference between two sites might count as binding."}, {"member": "Be", "note": "The guest's places with and without the vacancy are 1.0 Å apart, so the difference between two sites might count as binding."}, {"member": "B", "note": "Beside the vacancy the guest led to an arrangement that is lower for the host's own atom too, and that gain would count as binding."}, {"member": "Na", "note": "Beside the vacancy the guest led to an arrangement that is lower for the host's own atom too, and that gain would count as binding."}, {"member": "Mg", "note": "The guest's places with and without the vacancy are 1.2 Å apart, so the difference between two sites might count as binding."}, {"member": "Al", "note": "The guest's places with and without the vacancy are 1.2 Å apart, so the difference between two sites might count as binding."}, {"member": "Si", "note": "From both sites the guest relaxed to within 1 Å of one place, so it makes no hop between them."}, {"member": "P", "note": "Beside the vacancy the guest led to an arrangement that is lower for the host's own atom too, and that gain would count as binding."}, {"member": "Cr"}, {"member": "Mn"}, {"member": "Co"}, {"member": "Ni"}, {"member": "Cu", "note": "Its record lists a doubt.", "r²SCAN": -0.92, "PBEsol": -0.62, "RPBE": -0.76}, {"member": "Zn", "note": "The guest's places with and without the vacancy are 1.0 Å apart, so the difference between two sites might count as binding."}, {"member": "Ga", "note": "From both sites the guest relaxed to within 1 Å of one place, so it makes no hop between them."}, {"member": "Ge", "note": "From both sites the guest relaxed to within 1 Å of one place, so it makes no hop between them."}, {"member": "Y", "note": "Beside the vacancy the guest led to an arrangement that is lower for the host's own atom too, and that gain would count as binding."}, {"member": "Zr", "note": "Beside the vacancy the guest led to an arrangement that is lower for the host's own atom too, and that gain would count as binding."}, {"member": "Nb", "r²SCAN": 0.06, "PBEsol": 0.05, "RPBE": 0.07}, {"member": "Mo", "r²SCAN": 0.29, "PBEsol": 0.24, "RPBE": 0.27}, {"member": "Ru", "note": "The guest's places with and without the vacancy are 1.3 Å apart, so the difference between two sites might count as binding."}, {"member": "Rh", "note": "The guest's places with and without the vacancy are 1.1 Å apart, so the difference between two sites might count as binding."}, {"member": "Pd", "note": "Its record lists a doubt.", "r²SCAN": -0.72, "PBEsol": -0.47, "RPBE": -0.61}, {"member": "Ag", "note": "Its record lists a doubt.", "r²SCAN": -0.96, "PBEsol": -0.6, "RPBE": -0.79}, {"member": "In", "note": "From both sites the guest relaxed to within 1 Å of one place, so it makes no hop between them."}, {"member": "Sn", "note": "From both sites the guest relaxed to within 1 Å of one place, so it makes no hop between them."}, {"member": "Sb", "note": "From both sites the guest relaxed to within 1 Å of one place, so it makes no hop between them."}, {"member": "La", "note": "Beside the vacancy the guest led to an arrangement that is lower for the host's own atom too, and that gain would count as binding."}, {"member": "Hf", "note": "Beside the vacancy the guest led to an arrangement that is lower for the host's own atom too, and that gain would count as binding."}, {"member": "Ta", "r²SCAN": 0.14, "PBEsol": 0.12, "RPBE": 0.14}, {"member": "W", "note": "The guest's places with and without the vacancy are 1.6 Å apart, so the difference between two sites might count as binding."}, {"member": "Re", "note": "The guest's places with and without the vacancy are 1.5 Å apart, so the difference between two sites might count as binding."}, {"member": "Ir", "note": "The guest's places with and without the vacancy are 1.0 Å apart, so the difference between two sites might count as binding."}, {"member": "Pt", "note": "Its record lists a doubt.", "r²SCAN": -0.69, "PBEsol": -0.39, "RPBE": -0.57}, {"member": "Au", "note": "Its record lists a doubt.", "r²SCAN": -1.0, "PBEsol": -0.56, "RPBE": -0.8}, {"member": "Bi", "note": "From both sites the guest relaxed to within 1 Å of one place, so it makes no hop between them."}]}]}